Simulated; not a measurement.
{"formula": "BaNi5Ga3", "space_group": "Cmcm", "property": "optical response and colour of a metal", "method": {"name": "r²SCAN", "program": "dft", "known_error": "In our tests on 21 metals, its reflectance near 633 nm missed the measured one by 4 percentage points in the median, but by 19 to 28 in copper, TiN and AuAl₂, and in an earlier test by 38 in VN."}, "notes": ["The spectrum is that of independent particles, without local fields or spin–orbit coupling. The free electrons' damping isn't calculated, but taken as 0.1 eV. The transitions between bands are smeared by 0.1 eV, and their lifetimes, which would smooth peaks and dips, are left out.", "A reflectance is a flat surface's at normal incidence, and the colour is that of its mirror reflection in daylight. They and ε are means over polarisations. The film is free-standing and has that mean ε, and the sunlight is AM1.5G. The sphere is far smaller than the wavelength, and a value for a range is a mean over photon energy.", "The lowest plasmon is taken as the first energy at which ε₁ rises through zero with an ε₂ under 2, or under 5 if that zero is sharp. The strongest peak of energy loss can lie far higher. Over 8 eV ε₁ often grazes zero, so the plasmon can be many eV wide, and another zero could have counted. Its energy hasn't been tested against measurement."], "values": {"unscreened_plasma_energy_of_free_electrons_eV": 2.84, "least_unscreened_plasma_energy_over_polarisations_eV": 2.32, "polarisation_of_plasmon_and_onset": "along a", "lowest_plasmon_eV": 12.29, "interband_onset_eV": null, "reflectance_percent": {"450 nm": 51, "550 nm": 58, "633 nm": 62, "650 nm": 62}, "permittivity_at_633_nm": {"ε1": -7.9, "ε2": 18}, "interband_ε2": {"0.5 eV": 97, "0.75 eV": 60, "1 eV": 41, "1.25 eV": 32, "1.5 eV": 27, "2 eV": 17, "3 eV": 9.1, "5 eV": 5.6}, "plasmonic_quality_−ε1/ε2_at_633_nm": 0.45, "colour_CIELAB": {"L*": 81, "a*": 1, "b*": 7, "C*": 8}, "sunlight_absorbed_by_an_opaque_piece_percent": 38, "daylight_through_a_10_nm_film_percent": 30, "width_of_hyperbolic_range_eV": 0.0, "absorption_of_a_small_sphere_in_water_um2_per_um3": {"400 to 700 nm": 22, "700 to 1350 nm": 4.9}, "mean_interband_ε2_from_800_to_2500_nm": 47}, "structure": {"cell": {"a": 3.876, "b": 12.306, "c": 11.862}, "sites": [["Ba", "4c", 0, 0.1859, 0.25], ["Ni", "4a", 0, 0, 0], ["Ni", "8f", 0, 0.1877, 0.5605], ["Ni", "8f", 0, 0.4526, 0.1424], ["Ga", "4c", 0, 0.9147, 0.25], ["Ga", "8f", 0, 0.3783, 0.5375]], "relaxed_in": "r²SCAN", "starting_structure": "a guess, made by putting other elements into a known structure and scaling its cell"}, "ground_state": {"method": "r²SCAN", "program": "dft", "energy_above_hull_meV_per_atom": 64, "magnetic_order": "none"}, "notes_on_the_results": {"notes": ["The free electrons' plasma energy is 2.84 eV (3.3 along a, 2.3 along b and 2.8 along c). The plasmon is given for light polarised along a, where the crystal conducts best. That polarisation's ε₁ first rises through zero at 6.35 eV, but with an ε₂ of 3.3 that is too damped to count as a plasmon. With such a loss a zero counts only if its width is under a fifth of its energy, and this one's width is 4.12 eV. The lowest zero that is sharp, or has little loss, is the plasmon at 12.29 eV.", "For light polarised along a, the ε₂ of the transitions between bands is already over 1 at 0.3 eV, the lowest energy that is looked at, so no onset is given. A clear window, in which it stays under 1 just above the plasmon, is looked for only where the plasmon lies under 5 eV.", "At 633 nm, depending on the polarisation, it reflects 64% along a, 61% along b and 60% along c, a contrast of 4 points.", "The absorption of a small sphere of it in water has no strong, clear peak between 0.5 and 5 eV, but rises to 78 μm² per μm³ by 5 eV. The sphere's plasmon needs ε₁ near −3.5 and a small ε₂.", "From 3.68 eV to 4.67 eV, ε₁ is negative for one polarisation and positive for another, and that is the widest of several such stretches. But to count as hyperbolic it has to be larger in size than ε₂ in both, and no such range is 0.05 eV wide. Within that stretch it comes nearest at 3.96 eV, where ε is −2.5 + 6.9i along a, 1.4 + 6.6i along b and −0.05 + 5.8i along c."]}, "run_times": {"this_property": ["r²SCAN single point with independent-particle optics (18 atoms, 216 k-points, 108-point k-mesh for the optics, 287 bands, k·p interpolation between the k-points): 4.6 min on 16 vCPUs (Intel Xeon)."]}}